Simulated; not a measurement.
{"material": "amorphous Hf₅₄Zr₄₆ oxynitride with 50% N", "nominal_atomic_percent": {"Hf": 20.77, "N": 30.77, "O": 30.77, "Zr": 17.69}, "how_its_cells_were_made": "The learned potential PET-MAD-S 1.6 cooled 6 melts of about 100 atoms (starting temperature 4400 to 4500 K) at 97 to 290 K/ps, with its pressure corrected to DFT's, to 45% of their starting temperature, and then to 300 K in a few ps. VASP, in r²SCAN+rVV10 without spin, then relaxed each glass's atoms and volume at 0 K. Springs kept the hot anions from pairing. So fast a quench leaves more disorder than a real glass has, and the composition may really crystallise or unmix.", "cell": "Number 4 of 6. One cell's values scatter about the glass's.", "atoms_in_the_cell": {"Hf": 22, "N": 32, "O": 32, "Zr": 18}, "structure": {"method": "A learned potential's quench, last relaxed in r²SCAN+rVV10 by our DFT code.", "cubic_cell_side_angstrom": 11.042, "positions_angstrom": {"Hf": [[9.1, 1.22, 10.25], [7.17, 3.69, 1.12], [6.57, 3.84, 8.35], [4.84, 2.25, 10.62], [1.25, 10.0, 9.7], [3.3, 7.19, 9.43], [7.63, 1.27, 7.29], [5.15, 8.39, 2.9], [1.75, 7.96, 1.2], [11.0, 3.97, 5.54], [7.62, 0.31, 2.49], [3.06, 3.88, 7.94], [10.14, 0.57, 4.62], [9.82, 4.22, 9.16], [10.34, 4.49, 1.71], [6.7, 7.01, 9.05], [7.91, 3.12, 4.71], [2.54, 5.36, 4.02], [4.49, 2.18, 2.76], [1.54, 4.67, 10.63], [10.06, 7.44, 9.83], [1.42, 2.44, 3.23]], "N": [[6.76, 3.0, 6.42], [6.77, 10.58, 6.37], [8.11, 10.96, 8.94], [5.88, 9.04, 8.88], [10.57, 5.21, 7.45], [4.13, 8.79, 4.72], [2.7, 6.24, 0.24], [8.12, 8.02, 10.07], [6.33, 3.62, 10.36], [3.26, 3.51, 3.67], [1.86, 4.85, 5.99], [0.94, 7.78, 5.46], [9.7, 8.0, 7.75], [7.98, 5.38, 8.54], [10.94, 0.51, 10.39], [10.62, 5.53, 10.68], [3.5, 1.38, 1.16], [0.44, 4.29, 3.58], [0.63, 9.01, 2.71], [9.12, 10.05, 3.35], [5.48, 0.22, 10.64], [0.09, 8.66, 0.0], [1.05, 3.3, 1.13], [3.75, 10.74, 6.79], [8.51, 10.95, 0.71], [3.07, 3.12, 9.89], [6.92, 7.41, 6.92], [6.28, 10.12, 3.47], [8.98, 4.8, 5.15], [3.04, 0.53, 4.14], [4.85, 4.63, 7.54], [0.62, 2.08, 5.17]], "O": [[9.34, 10.05, 6.07], [6.58, 7.45, 4.0], [5.07, 6.47, 10.08], [1.17, 8.18, 8.53], [0.95, 10.81, 7.78], [3.25, 9.11, 2.17], [4.81, 3.72, 1.36], [3.51, 7.32, 7.41], [6.42, 4.35, 4.05], [9.63, 6.34, 2.39], [2.15, 5.56, 8.78], [4.19, 6.53, 2.61], [9.06, 3.22, 0.23], [9.1, 1.79, 5.99], [5.53, 1.79, 4.48], [0.48, 3.17, 9.39], [8.66, 1.61, 3.55], [2.88, 8.79, 10.53], [0.78, 10.48, 5.21], [8.58, 2.6, 8.67], [1.67, 10.68, 0.7], [5.73, 1.72, 8.47], [8.99, 7.4, 4.76], [6.77, 5.67, 1.56], [5.57, 8.91, 0.95], [4.3, 5.71, 5.09], [0.14, 0.87, 2.73], [8.6, 4.01, 2.64], [6.45, 1.93, 1.86], [3.35, 2.52, 6.52], [3.02, 0.14, 9.63], [1.43, 6.56, 2.71]], "Zr": [[7.84, 9.19, 4.66], [2.27, 9.6, 4.02], [4.93, 7.34, 6.04], [4.98, 10.89, 5.12], [0.09, 9.24, 6.8], [7.9, 5.89, 3.49], [4.71, 5.65, 0.95], [1.21, 6.42, 7.08], [4.96, 3.71, 5.52], [7.91, 9.32, 7.74], [6.96, 9.77, 10.68], [4.9, 10.85, 8.47], [2.15, 0.85, 6.21], [1.65, 1.73, 10.91], [10.62, 10.37, 1.41], [8.8, 6.25, 6.74], [3.84, 10.44, 0.55], [10.84, 7.48, 3.7]]}}, "density": {"method": "The volume that VASP's r²SCAN+rVV10 gave after the learned potential's quench.", "known_error": "It was 4% from the measured density (root mean square) in 45 oxide glasses and dense films.", "g_per_cm3": 8.05}, "thermal_conductivity": {"method": "Calculated by the harmonic theory of Allen and Feldman, in r²SCAN+rVV10 without spin, by our plane-wave PAW DFT code. That relaxed the cell's atoms again at its volume, to 0.003 eV/Å, and found its force constants by perturbation theory, at 500 eV and Γ. They were interpolated to 4×4×4 wavevectors, with the long-ranged forces of the Born charges. A mode's diffusivity sums its couplings to the others by the heat flux, and we gave that sum's delta function a Gaussian's standard deviation of 1.1 meV, which is four spacings of the lower half of the modes. The modes have Bose–Einstein statistics, and the structure is frozen at every temperature. Anharmonicity, the long free paths of sound waves, any electrons' heat and a film's interfaces are left out.", "known_error": "It usually reads low, and it failed its check on films. For about 55 bulk oxide glasses at room temperature, it gave a median 0.8 of the measured value, and 0.65 to 1.1 for eight in ten. About a quarter of those were measured as diffusivities, which we multiplied by our own heat capacities. For 19 oxide and nitride films the median was 0.8 too, but that range was 0.5 to 1.6, and it predicted the changes between one laboratory's films no better than assuming none. In–Zn and In–Ga–Zn oxides read 0.45 to 0.75, and no oxide of Hf or Zr could be checked. Other temperatures are nearly unchecked, and the cold values can be much lower still, as Si₃N₄'s was at 100 K.", "cautions": ["Some of these results are doubtful; see the notes after them."], "at_300_k_w_per_m_k": 0.882, "along_x_y_and_z_at_300_k_w_per_m_k": [0.915, 0.892, 0.841], "by_temperature_w_per_m_k": {"100 K": 0.438, "150 K": 0.601, "200 K": 0.725, "250 K": 0.817, "300 K": 0.882, "400 K": 0.965, "500 K": 1.01, "600 K": 1.04}, "notes_on_the_results": {"cautions": ["In this cell, some interpolated modes away from Γ are imaginary, and are left out."]}}, "dielectric_response": {"method": "Perturbation theory in r²SCAN+rVV10 by our DFT code, on a shifted 2×2×2 mesh, with the ions' part from the harmonic modes at Γ. One soft mode can dominate that part in a cell.", "known_error": "These weren't themselves checked against measurements. In 356 oxide cells both constants were a median 2% above those of a method in VASP, whose static constant erred by about 25% against measured oxides. That one was 1.6 to 1.8 times too high for five of nine films with much La or Zr, and only 0.4 to 0.6 of the four highest measured constants, those of Nb₂O₅, SrTa₂O₆, LaLuO₃ and a bismuth borate.", "electronic_dielectric_constant": 6.33, "static_dielectric_constant": 36.8, "mean_born_charges_e": {"Hf": 4.87, "N": -3.4, "O": -2.76, "Zr": 5.0}}, "notes_on_the_results": {"remarks": ["1 of the 6 melts showed Bragg peaks at first, and ended amorphous only when cooled again, faster."]}, "run_times": ["r²SCAN+rVV10 relaxation, perturbation theory with a field and Allen–Feldman sums in our DFT code (104 atoms): 644 s on 16 vCPUs (AMD EPYC)."]}